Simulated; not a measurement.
{"formula": "Ag2Zn6Ga3", "space_group": "P-1", "property": "optical response and colour of a metal", "method": {"name": "r²SCAN", "program": "dft", "known_error": "In our tests on 21 metals, its reflectance near 633 nm missed the measured one by 4 percentage points in the median, but by 19 to 28 in copper, TiN and AuAl₂, and in an earlier test by 38 in VN."}, "notes": ["The spectrum is that of independent particles, without local fields or spin–orbit coupling. The free electrons' damping isn't calculated, but taken as 0.1 eV. The transitions between bands are smeared by 0.1 eV, and their lifetimes, which would smooth peaks and dips, are left out.", "A reflectance is a flat surface's at normal incidence, and the colour is that of its mirror reflection in daylight. They and ε are means over polarisations. The film is free-standing and has that mean ε, and the sunlight is AM1.5G. The sphere is far smaller than the wavelength, and a value for a range is a mean over photon energy.", "The lowest plasmon is taken as the first energy at which ε₁ rises through zero with an ε₂ under 2, or under 5 if that zero is sharp. The strongest peak of energy loss can lie far higher. Over 8 eV ε₁ often grazes zero, so the plasmon can be many eV wide, and another zero could have counted. Its energy hasn't been tested against measurement."], "structure": {"cell": {"a": 5.354, "b": 6.053, "c": 6.148, "alpha": 106.66, "beta": 105.95, "gamma": 102.46}, "sites": [["Ag", "2i", 0.276, 0.4548, 0.0912], ["Zn", "2i", 0.1838, 0.6369, 0.7268], ["Zn", "2i", 0.3459, 0.2766, 0.4623], ["Zn", "2i", 0.4464, 0.0884, 0.8269], ["Ga", "1a", 0, 0, 0], ["Ga", "2i", 0.1239, 0.8136, 0.3726]], "relaxed_in": "r²SCAN", "starting_structure": "a calculated one from the Alexandria database"}, "values": {"unscreened_plasma_energy_of_free_electrons_eV": 7.12, "least_unscreened_plasma_energy_over_polarisations_eV": 6.1, "polarisation_of_plasmon_and_onset": "in the direction in which the crystal conducts best", "lowest_plasmon_eV": 12.39, "interband_onset_eV": null, "reflectance_percent": {"450 nm": 78, "550 nm": 79, "633 nm": 80, "650 nm": 81}, "permittivity_at_633_nm": {"ε1": -29, "ε2": 26}, "interband_ε2": {"0.5 eV": 150, "0.75 eV": 104, "1 eV": 68, "1.25 eV": 46, "1.5 eV": 37, "2 eV": 25, "3 eV": 12, "5 eV": 2.5}, "plasmonic_quality_−ε1/ε2_at_633_nm": 1.1, "colour_CIELAB": {"L*": 91, "a*": 1, "b*": 1, "C*": 1}, "sunlight_absorbed_by_an_opaque_piece_percent": 19, "daylight_through_a_10_nm_film_percent": 13, "width_of_hyperbolic_range_eV": 0.0, "absorption_of_a_small_sphere_in_water_um2_per_um3": {"400 to 700 nm": 7.1, "700 to 1350 nm": 1.9}, "mean_interband_ε2_from_800_to_2500_nm": 75}, "ground_state": {"method": "r²SCAN", "program": "dft", "energy_above_hull_meV_per_atom": 73, "magnetic_order": "none"}, "notes_on_the_results": {"notes": ["The free electrons' plasma energy is 7.12 eV (7.8 at 23° from c, 7.4 at 8° from a and 6.1 at 44° from b). The plasmon is given for light polarised in the direction in which the crystal conducts best. With the transitions between bands, the lowest plasmon lies at 12.39 eV, where that polarisation's ε₁ rises through zero and ε₂, with the free electrons' part, is 0.87.", "For light polarised in the direction in which the crystal conducts best, the ε₂ of the transitions between bands is already over 1 at 0.3 eV, the lowest energy that is looked at, so no onset is given. A clear window, in which it stays under 1 just above the plasmon, is looked for only where the plasmon lies under 5 eV.", "At 633 nm, by axis, ε is −36 + 20i at 50° from b, −31 + 26i at 33° from c and −21 + 34i at 41° from b. Depending on the polarisation, the reflectance runs from 74 to 86%, a contrast of 12 points.", "The absorption of a small sphere of it in water has no strong, clear peak between 0.5 and 5 eV, but rises to 103 μm² per μm³ by 5 eV. The sphere's plasmon needs ε₁ near −3.5 and a small ε₂."]}, "run_times": {"this_property": ["r²SCAN single point with independent-particle optics (11 atoms, 336 k-points, 130 bands, k·p interpolation between the k-points): 77 s on 16 vCPUs (AMD EPYC)."]}}